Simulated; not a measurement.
{"title": "Selective deposition: a molecule's loss from a full layer of Hacac [acetylacetone (enol)] on amorphous HfO₂ with 6.7 OH per nm², by H₂ [hydrogen]", "notation": "A star marks what is bound to the surface. Where an atom or a bond is called the face's, it may be the layer's.", "scope": "Only a few sorts of loss were searched, and “the by-product” is whatever leaves the layer. No other isomer of what leaves was searched.", "series": [{"series": "Selective deposition: a molecule's loss from a layer of Hacac [acetylacetone (enol)] on each surface, by H₂ [hydrogen]", "what_changes": "the surface"}, {"series": "Selective deposition: a molecule's loss from a layer of each inhibitor on amorphous HfO₂ with 6.7 OH per nm², by H₂ [hydrogen]", "what_changes": "the inhibitor"}, {"series": "Selective deposition: a molecule's loss from a layer of Hacac [acetylacetone (enol)] on amorphous HfO₂ with 6.7 OH per nm², by each co-reactant", "what_changes": "the co-reactant"}], "method": {"slab": "The slab was cut from a glass that the learned potential PET-MAD-S 1.6 quenched from the melt, and that r²SCAN+rVV10 relaxed to zero stress. Its lower part is held, and carries three split water molecules. That potential placed the water, and annealed the slab, and r²SCAN+rVV10 then chose among several forms. It carries a layer of C₅H₇O₂ from Hacac, held by O–Hf bonds, in place of some of the face's OH (Hacac + OH* → C₅H₇O₂* + H₂O), with 4 in the cell, or 3.3 per nm². Learned potentials proposed that packing, and it's full by our own criterion. For each sort of loss up to three molecules were tried, from the half that the potential finds better held (or the nearest pairs, for a disulfide), and the easiest is given. A weaker one may go sooner, and the last ones later. For this record DFT relaxed all but the 49 held atoms of the slab's 153 (Hf₂₈C₂₀H₃₈O₆₇), in a periodic cell of 11.05 by 10.82 Å at 92° (1.19 nm²) that is 32.5 Å high.", "dft": "Plane-wave PAW DFT, with a cutoff of 540 eV (around which the plane waves fade out), the Γ point alone, Gaussian smearing of 0.01 eV and a dipole correction. Each gas is one molecule in a box, at the same cutoff. Structures were converged on r²SCAN+rVV10's own forces, to 0.03 eV/Å unless a doubt says otherwise, by our optimiser, in which a learned potential only chooses the next point. Each energy is then a single point with a search for lower electronic states, magnetic ones included. The values in HSE06-D3(BJ), optB88-vdW, rev-vdW-DF2 and ωB97M-V are such single points on r²SCAN+rVV10's structures, and not those methods' own minima or saddles.", "search_for_poses": "The bound state is the lowest unreacted one that the searches for reactions met, so only places near the reacting sites were tried.", "search_for_reactions": "The sorts of reaction were chosen by rule, from the molecule's groups and the face's sites. Each was searched with the potential PET-MAD (PET-MAD-S 1.6, learned from r²SCAN without spin), with D3(BJ) added, from many docked starts at a few sites of each kind, by climbing from half-made bonds and by driving them. DFT followed the likeliest paths of the likeliest sorts, going by their tops and by how firmly their products are held. A product is its own path's, and a lower one may lie at another site. No barrier was searched for between the gas, the bound state and a path's own start. A lower path, or another reaction altogether, may exist.", "warnings": "The optimiser's points go through the program's interface for dynamics, which can warn of a trajectory's energy whenever the search jumps to an unrelated structure. A real change of electronic state at a given structure shows against its single point, and is then listed as a doubt.", "states": "All of these are r²SCAN+rVV10's, unless a key names another method. An atom's number is its place in the cell, and a bonded neighbour is any atom within about 1.3 times the sum of the covalent radii, which at a saddle can be a mere contact. Energies count from the surface before the step, with any arriving gas far away. An imaginary wavenumber is from DFT's curvature along a direction that the optimiser's model gave, so its size is a lower limit. A slab's gap and edges are those of the whole thin slab at its k-points, surface states and underside included, so they aren't the material's own. Where a molecule has no bound empty level, its LUMO is a state of its box. The dipole is the whole cell's, and is positive where its positive end is on top. Positions are those of the molecule and the atoms that hold it, with the vacuum along +z."}, "known_errors": ["This method's transition states missed our check against measurements: r²SCAN+rVV10 put 18 of 19, mostly of small molecules on silicon and metals, lower against the gas than experiments do, and was off by 0.38 eV on average (76% of their mean size, or 3.7 decades in a rate at 250 °C), and rev-vdW-DF2 by 0.30 eV (59%). A second check judged r²SCAN+rVV10's mean errors by pass marks that we fixed beforehand. Its measurements are mostly of small molecules, and its desorptions mostly of weakly bound ones, near 200 K. The 55 free-energy barriers to desorption from metals were 22% off, mostly too high, which passes, but is no better than guessing one value for all (rev-vdW-DF2 was 30% off, mostly too low, and misses). Without Au and Ag r²SCAN+rVV10's error is 32%, which would miss. The 31 on bare oxides and graphite were 18% off, which passes (rev-vdW-DF2 was 29% off, and misses). The 20 prefactors of desorption were 1.5 decades off, mostly too high, which only just passes, but is no better than guessing one value for all. The 16 free-energy barriers to a first reaction on metals were 26% off, mostly too low, which misses (rev-vdW-DF2 was 26% off, mostly too low, and misses). The 14 free-energy barriers to a layer's decomposition on metals were 51% off, mostly too high, which misses, and is no better than guessing one value for all (rev-vdW-DF2 was 50% off, and misses). The worst was four times too high, in a perfect layer that left its fragments no free site, and 3 more layers gave no value. The 10 chances that a precursor reacts at a collision were 4.2 decades off, too high in 8, which misses, and is no better than guessing one value for all (rev-vdW-DF2 was 4.0 decades off, too high in 8, and misses). About half of those references are our estimates from the dose that saturates a face, whereas the calculation is for its best site. The 12 chances that H₂ or CH₄ reacts at a collision with a metal were 1.6 decades off, too high in 12, which passes (rev-vdW-DF2 was 1.0 decades off, too high in 10, and passes). The 43 full layers' densities were 27% off, which misses. On metals the outcome was right for 42 of 43 molecules that react on heating, and 18 of 27 that leave whole, which misses. Another 5 of its slowest cases hadn't ended. No rate was checked for a precursor of Mo, Ru or Hf, on a native oxide, or for any precursor on a layer.", "Outside the rates, energies are electronic ones, extrapolated to no smearing, with no zero-point, thermal or entropy terms and no spin–orbit coupling. They hold for this slab and coverage, and the slab's size wasn't varied for this case.", "The layer is one small, perfect patch, and its neighbours' rearranging adds noise to every energy. A molecule beside a gap, a step or an earlier loss may go much sooner. One that has made further bonds to the face or to its neighbours, which this layer leaves out, may go much later.", "These are calculated steps on ideal slabs, and no forecast of whether or where a film grows, even where the methods agree. A rule that we built on such steps called 22 of 50 published cases of selective deposition rightly (44%), where always saying “no selectivity” gets 25."], "doubts": ["This is one patch of 1.2 nm² of one glass, whose sites differ from each other and from other patches'.", "Some of these results are doubtful; see the notes after them."], "binding": {"value": {"quantity": "adsorption energy, which is negative where it binds. With its sign turned it's the barrier to desorption, if none lies in the way of adsorption", "eV": {"r²SCAN+rVV10": -0.15, "HSE06-D3(BJ)": -0.16, "optB88-vdW": -0.17, "rev-vdW-DF2": -0.12, "ωB97M-V": -0.19}, "agreement": "The slab's 5 methods with dispersion agree on the sign, and span 0.07 eV, or 47% of r²SCAN+rVV10's value."}, "held_by": "no bond or hydrogen bond, going by distances", "shortest_distances_Å": {"its H to the face's Hf": 3.03}, "states": {"the surface alone": {"bonded_neighbours_Å": {"Hf78": "O51 2.04, O65 2.05, O77 2.12, O53 2.13, O75 2.13, O94 2.18, O80 2.41"}, "bader_charges_e": {"Hf78": 2.69}, "gap_eV": {"r²SCAN+rVV10": 2.54, "HSE06-D3(BJ)": 3.55}, "band_edges_from_the_vacuum_eV": {"r²SCAN+rVV10": {"highest_filled": -4.27, "lowest_empty": -1.74}, "HSE06-D3(BJ)": {"highest_filled": -4.88, "lowest_empty": -1.33}}, "dipole_e_Å": 1.53}, "the free molecule": {"bonded_neighbours_Å": {"H154": "H155 0.74", "H155": "H154 0.74"}, "bader_charges_e": {"H154": 0.0, "H155": 0.0}, "homo_lumo_gap_eV": {"r²SCAN+rVV10": 10.91, "HSE06-D3(BJ)": 11.49}}, "the bound molecule": {"bonded_neighbours_Å": {"Hf78": "O51 2.04, O65 2.05, O53 2.13, O77 2.13, O75 2.13, O94 2.18, O80 2.42", "H154": "H155 0.75", "H155": "H154 0.75"}, "bader_charges_e": {"Hf78": 2.69, "H154": 0.0, "H155": 0.0, "sum over the atoms from the gas": -0.01}, "gap_eV": {"r²SCAN+rVV10": 2.52, "HSE06-D3(BJ)": 3.53}, "dipole_e_Å": 1.54}}, "vibrations": {"method": "r²SCAN+rVV10, harmonic, with imaginary wavenumbers written as negative", "moving_atoms": "H2", "zero_point_energy_less_the_reactants_eV": 0.09, "wavenumbers_per_cm": [4307, 474, 387, 284, 212, 139]}, "positions_Å": "O51 3.78 2.81 14.57; O53 -0.07 3.15 14.16; O65 2.04 4.13 13.15; O75 1.50 1.23 15.08; O77 0.78 4.99 15.82; Hf78 1.86 3.33 15.03; O80 3.22 5.31 15.30; O94 2.98 3.13 16.89; H154 0.02 3.20 17.45; H155 -0.20 2.49 17.36"}, "reactions": [{"sort": "the group's replacement by the co-reactant", "equation": "C₅H₇O₂* + H₂ → Hacac + H*", "reacting_bonds": {"where_the_path's_search_began": "at a Hf atom bonded to seven O, for the first molecule that was tried", "bonds_to_form": ["H155–O128", "H154–Hf64"], "bonds_to_break": ["H154–H155"], "bonds_free_to_break_or_stay": ["O128–Hf64", "O128–Hf74", "O132–Hf74"]}, "outcome": "No saddle was found. The atoms were dragged into the product's bonding, and fell out of it when they were let go. So as far as it was followed, the step needs only the rise to the products apart. The rest of the way to the gas wasn't calculated.", "doubts": ["Some of these results are doubtful; see the notes after them."], "values": [{"quantity": "reaction energy with the by-product in the gas, from the reactants apart", "eV": {"r²SCAN+rVV10": 2.56, "HSE06-D3(BJ)": 2.35, "optB88-vdW": 2.56, "rev-vdW-DF2": 2.2, "ωB97M-V": 2.68}, "agreement": "The slab's 5 methods with dispersion agree on the sign, and span 0.48 eV, or 19% of r²SCAN+rVV10's value."}], "states": [{"state": "the path's start", "is": "a minimum", "energy_eV": -0.08, "lengths_Å": {"H155–O128": 3.88, "H154–Hf64": 5.78, "H154–H155": 0.75, "O128–Hf64": 2.4, "O128–Hf74": 2.39, "O132–Hf74": 2.21}}, {"state": "the path's end", "is": "no minimum, but the point to which the atoms were dragged", "energy_eV": 1.78, "lengths_Å": {"H155–O128": 1.15, "H154–Hf64": 1.97, "H154–H155": 1.13, "O128–Hf64": 2.97, "O128–Hf74": 2.29, "O132–Hf74": 2.39}, "other_bonds_since_the_reactants": "Hf64–H155 formed"}, {"state": "the surface after the step", "is": "a minimum", "lengths_Å": {"H154–Hf64": 2.34}, "bonded_neighbours_Å": {"Hf64": "O57 2.06, O58 2.07, O75 2.17, O46 2.20, O68 2.24, O81 2.24, H154 2.34", "Hf74": "O51 1.93, O66 2.01, O58 2.03, O72 2.23, O94 2.38, O146 2.62, H154 2.07", "H154": "Hf74 2.07, Hf64 2.34"}, "bader_charges_e": {"Hf64": 2.69, "Hf74": 2.63, "H154": -0.62}, "gap_eV": {"r²SCAN+rVV10": 2.5, "HSE06-D3(BJ)": 3.5}, "band_edges_from_the_vacuum_eV": {"r²SCAN+rVV10": {"highest_filled": -4.38, "lowest_empty": -1.88}, "HSE06-D3(BJ)": {"highest_filled": -4.99, "lowest_empty": -1.49}}, "dipole_e_Å": 1.43, "other_bonds_since_the_reactants": "Hf74–H154 formed"}, {"state": "the leaving gas", "is": "a molecule of C₅H₈O₂", "lengths_Å": {"H155–O128": 1.03}, "bonded_neighbours_Å": {"O128": "H155 1.03, C127 1.31", "O132": "C130 1.25", "H155": "O128 1.03"}, "bader_charges_e": {"O128": -1.2, "O132": -1.2, "H155": 0.64}, "homo_lumo_gap_eV": {"r²SCAN+rVV10": 4.08, "HSE06-D3(BJ)": 4.96}}], "positions_Å": {"the surface after the step": "O46 2.78 10.18 12.59; O51 3.48 13.63 14.55; O57 0.44 9.90 13.72; O58 4.10 11.00 14.57; Hf64 2.22 10.14 14.72; O66 6.16 12.73 15.07; O68 3.01 8.09 14.27; O72 5.10 14.25 17.08; Hf74 4.34 12.52 15.88; O75 1.24 12.03 15.08; O81 0.98 8.67 15.87; O94 2.66 13.85 16.91; O146 5.99 10.67 16.73; H154 3.08 11.09 16.68"}, "notes_on_the_results": {"doubts": ["Another proposed path, which might be lower, came to nothing in DFT. The path has a hump, at which no saddle was found."]}}], "rates": {"about": "Rates are by transition-state theory, from each named method's energies on r²SCAN+rVV10's structures, with a value for each temperature. The spread is the range of the methods' logarithms. rev-vdW-DF2 and optB88-vdW are close kin, so their agreement shows little. Gases are ideal, with their translation, rigid rotation, symmetry number and spin. Calculated vibrations are r²SCAN+rVV10's harmonic ones, of the whole molecule and of the surface's light atoms that it engages. A small imaginary one counts as real, and any under 50 cm⁻¹ is raised to that. Every site is taken to cover 0.2 nm², to match the calculated one, to ignore its neighbours and to trap each molecule that strikes it while it's empty. Desorption follows from that by detailed balance. “At once” marks a constant over kT/h, about 10¹³ s⁻¹, where this theory fails and no spread is given. A reaction's rate is how fast an unreacted site is converted for good, if that were its only reaction. A layer's group that leaves as a molecule counts as lost only once it's in the gas. The rate includes the wait for a molecule, so it can't exceed the collisions, and methods that all reach that limit may still differ on the barrier. Tunnelling, other conformers and a weakly bound molecule's free gliding are left out, so the spread isn't the whole error. These are single steps on an ideal face, and not rates of growth.", "celsius": [150, 250, 350, 450], "gas_pressure_Pa": 10, "log10_collisions_with_a_site_per_second": [5.3, 5.2, 5.2, 5.1], "the_whole_molecule": {"vibrations": "calculated", "entropy_of_adsorption_J_per_mol_K_at_250_C_and_1_bar": -92, "desorption": {"log10_rate_constant_per_second": {"r²SCAN+rVV10": ["at once", "at once", "at once", "at once"], "rev-vdW-DF2": ["at once", "at once", "at once", "at once"], "optB88-vdW": [12.9, "at once", "at once", "at once"], "HSE06-D3(BJ)": ["at once", "at once", "at once", "at once"], "ωB97M-V": [12.7, 12.9, 13.1, 13.1]}}, "log10_share_of_sites_taken_if_it_did_not_react": {"r²SCAN+rVV10": [-7.9, -8.1, -8.2, -8.3], "rev-vdW-DF2": [-8.2, -8.3, -8.4, -8.4], "optB88-vdW": [-7.6, -7.9, -8.0, -8.1], "HSE06-D3(BJ)": [-7.8, -8.0, -8.1, -8.2], "ωB97M-V": [-7.4, -7.7, -7.9, -8.0], "spread": [0.8, 0.6, 0.5, 0.4]}}, "reactions": [{"equation": "C₅H₇O₂* + H₂ → Hacac + H*", "note": "Its energy rises all the way to its products, with no transition state.", "vibrations": "calculated", "log10_chance_that_a_colliding_molecule_reacts_before_it_leaves": {"r²SCAN+rVV10": [-26.8, -20.9, -17.0, -14.2], "rev-vdW-DF2": [-22.6, -17.5, -14.1, -11.7], "optB88-vdW": [-26.8, -20.9, -17.0, -14.2], "HSE06-D3(BJ)": [-24.4, -19.0, -15.3, -12.7], "ωB97M-V": [-28.3, -22.1, -18.0, -15.0], "spread": [5.7, 4.6, 3.9, 3.3]}, "log10_rate_per_site_per_second": {"r²SCAN+rVV10": [-21.6, -15.7, -11.8, -9.0], "rev-vdW-DF2": [-17.3, -12.3, -9.0, -6.5], "optB88-vdW": [-21.6, -15.7, -11.8, -9.0], "HSE06-D3(BJ)": [-19.1, -13.8, -10.2, -7.6], "ωB97M-V": [-23.0, -16.9, -12.8, -9.9], "spread": [5.7, 4.6, 3.8, 3.4]}}]}, "notes_on_the_results": {"doubts": ["The layer is crowded, in that its weakest molecule gains 0.4 eV less than a lone one in r²SCAN+rVV10. Any one molecule's loss can relieve that, so a fast loss may only thin the layer."]}, "run_times": ["r²SCAN+rVV10 relaxation, with the learned potential PET-MAD choosing the steps, 5 runs (140 to 155 atoms): 89 to 208 s each on 16 vCPUs (AMD EPYC).", "r²SCAN+rVV10 single point, with a search for lower electronic states, 7 runs (140 to 155 atoms): 133 to 207 s each on 16 vCPUs (AMD EPYC).", "r²SCAN+rVV10 relaxation of a molecule in the DFT code, with the learned potential PET-MAD choosing the steps, 2 runs (2 to 15 atoms): 13 to 54 s each on 8 vCPUs (AMD EPYC).", "r²SCAN+rVV10 single point of a molecule in the DFT code, with a search for lower electronic states, 2 runs (2 to 15 atoms): 18 to 53 s each on 8 vCPUs (AMD EPYC).", "search for the step's paths with the learned potential PET-MAD and D3(BJ) (155 atoms): 6,352 s on 32 vCPUs (AMD EPYC).", "r²SCAN+rVV10 search for saddles and their ends in the DFT code, with the learned potential PET-MAD choosing the steps (155 atoms): 9,729 s on 16 vCPUs (AMD EPYC).", "anneals by molecular dynamics, and relaxations with a learned potential, and not DFT (140 atoms): 57 s on one shared H100.", "rev-vdW-DF2 single point of a molecule in the DFT code, with a search for lower electronic states, 2 runs (2 to 15 atoms): 10 to 41 s each on 8 vCPUs (AMD EPYC).", "optB88-vdW single point of a molecule in the DFT code, with a search for lower electronic states, 2 runs (2 to 15 atoms): 10 to 44 s each on 8 vCPUs (AMD EPYC, Intel Xeon).", "HSE06-D3(BJ) single point of a molecule in the DFT code, with a search for lower electronic states, 2 runs (2 to 15 atoms): 9 to 53 s each on 8 vCPUs (AMD EPYC, Intel Xeon).", "ωB97M-V single point of a molecule in the DFT code, with a search for lower electronic states, 2 runs (2 to 15 atoms): 25 to 147 s each on 8 vCPUs (AMD EPYC).", "rev-vdW-DF2 single point, with a search for lower electronic states (153 atoms): 65 s on 16 vCPUs (AMD EPYC).", "optB88-vdW single point, with a search for lower electronic states (153 atoms): 68 s on 16 vCPUs (AMD EPYC).", "HSE06-D3(BJ) single point, with a search for lower electronic states (153 atoms): 21 s on one H200.", "ωB97M-V single point, with a search for lower electronic states (153 atoms): 54 s on one H200.", "rev-vdW-DF2 single points on 2 structures in the DFT code, with a search for lower electronic states (155 atoms): 192 s on 16 vCPUs (AMD EPYC).", "optB88-vdW single points on 2 structures in the DFT code, with a search for lower electronic states (155 atoms): 182 s on 16 vCPUs (AMD EPYC).", "HSE06-D3(BJ) single points on 2 structures in the DFT code, with a search for lower electronic states (155 atoms): 40 s on one H200.", "ωB97M-V single points on 2 structures in the DFT code, with a search for lower electronic states (155 atoms): 92 s on one H200.", "r²SCAN+rVV10 force constants by finite differences in the DFT code, 3 runs (140 to 155 atoms): 135 to 1,520 s each on 16 vCPUs (AMD EPYC).", "r²SCAN+rVV10 force constants by finite differences in the DFT code, 2 runs (2 to 15 atoms): 25 to 754 s each on 8 vCPUs (AMD EPYC)."]}